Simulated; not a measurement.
{"formula": "MgZnSi2P4", "space_group": "I-4", "property": "surface energy and band edges", "of": {"face": "(1 0 1)", "terminations": ["P, with Zn at 0.59 Å beneath it as cut", "Mg, with P at 0.74 Å beneath it as cut"]}, "method": {"name": "r²SCAN on a slab", "program": "dft"}, "notes": ["The cut breaks 6.1 Mg–P (2.50 Å), 3.1 Si–P (2.26 Å) and 3.1 Zn–P (2.40 Å) bonds per nm², for the two new faces together.", "The slab's two sides differ, so its energy and stress are their means, and any pair of numbers is in the order of the terminations.", "The slab is bare and stoichiometric. A learned potential (PET-OMat) chose its cut.", "The remaining notes are on the crystal's structure and ground state.", "The gap in r²SCAN is typically 20 to 30% too narrow, by our tests."], "caution": "Some of these results are doubtful; see the notes after them.", "values": {"mean_surface_energy_J_per_m2": null, "ionisation_energy_eV": null, "electron_affinity_eV": null}, "structure": {"cell": {"a": 5.525, "c": 10.435}, "sites": [["Mg", "2a", 0, 0, 0], ["Zn", "2c", 0, 0.5, 0.25], ["Si", "2b", 0, 0, 0.5], ["Si", "2d", 0, 0.5, 0.75], ["P", "8g", 0.2201, 0.2413, 0.6289]], "relaxed_in": "r²SCAN", "starting_structure": "a calculated one from the Open Quantum Materials Database", "slab": {"atoms": 80, "thickness_A": 24.4, "surface_cell": {"a": 6.52, "b": 10.17, "gamma": 100.4}}}, "ground_state": {"method": "r²SCAN", "program": "dft", "energy_above_hull_meV_per_atom": 16, "magnetic_order": "none"}, "notes_on_the_results": {"notes": ["As cut, the slab has an electric field inside, from a polar cut or from charge that passes between its sides, and it wasn't relaxed. Another termination of this face needn't have one. Such a field tilts a slab's levels, and makes its energy depend on its thickness. So its figures are unreliable, and none is given as a value."], "on_the_method": {"known_error": "None applies, since it gives no value."}}, "run_times": {"this_property": ["The learned potential PET-OMat, first guess at the structure, which DFT may not use (8 atoms): 7 s on 4 vCPUs (AMD EPYC).", "The learned potential PET-OMat, screening and relaxations of candidate slabs, 3 runs (at most 128 atoms): from 67 s (1 face) to 8.3 min (14 faces) on 16 vCPUs, summing to 11 min.", "r²SCAN single point, 31 runs: from 9 s (24 atoms, 16 k-points, cell with vacuum) to 4.4 min (80 atoms, 54 k-points, cell with vacuum) on 16 vCPUs, summing to 39 min.", "r²SCAN single point, 4 runs: from 11 s (8 atoms, 112 k-points) to 18 s (16 atoms, 40 k-points) on 4 vCPUs, summing to 64 s.", "r²SCAN relaxation in a fixed cell (24 atoms, 9 k-points, cell with vacuum, 6 steps): 39 s on 4 vCPUs (AMD EPYC).", "r²SCAN relaxation in a fixed cell, 11 runs (cell with vacuum): from 30 s (40 atoms, 9 k-points, 5 steps) to 4.7 min (80 atoms, 24 k-points, 9 steps) on 16 vCPUs (AMD EPYC), summing to 15 min.", "r²SCAN single point with band energies, 4 runs (cell with vacuum): from 50 s (40 atoms, 16 k-points, bands at 20 k-points) to 5.1 min (80 atoms, 54 k-points, bands at 17 k-points) on 16 vCPUs (AMD EPYC), summing to 9.6 min.", "r²SCAN single point with band energies (8 atoms, 4×4×4 k-mesh, bands at 1 k-point): 6 s on 4 vCPUs (AMD EPYC).", "HSE06 single point with band energies (8 atoms, 4×4×4 k-mesh, bands at 1 k-point): 10 s on 16 vCPUs (AMD EPYC).", "HSE06 single point, 5 runs (cell with vacuum): from 98 s (24 atoms, 4 k-points) to 30 min (48 atoms, 8 k-points) on 16 vCPUs (AMD EPYC), summing to 98 min.", "Together these used 46 vCPU-hours.", "These runs were for 7 cuts of its faces together."]}}